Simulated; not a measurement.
{"formula": "Sc2FeGe2", "space_group": "C2/m", "property": "orbital make-up of the electronic states", "method": {"name": "r²SCAN, with Löwdin's projections of the states", "program": "our DFT code", "known_error": "In our tests on 61 crystals, our DFT code and VASP agreed within 0.05 eV on a centre and 1 point on a share nine times in ten, but another choice of orbitals often changes a share by 10 to 60% of itself, and typically moves a centre by 0.1 eV, or by 0.3 for an early metal's d and 0.7 for a metal's p."}, "notes": ["Our DFT code projects the states on free atoms' orbitals, made orthogonal by Löwdin's method, and our own script averages over energy, so counts and shares are approximate.", "A shell's centre is the mean energy of the middle 80% of its filled states, over all its element's atoms, and its marks are the means around their 10% and 90% points. Its count includes its share of the bonds, so a formally empty shell has one too.", "Energies are from the Fermi level, and states are counted down to −12 eV, or −17 for Sc 3d, Ge 4s and Ge 4p. A shell may have gaps between its marks, so its centre is a mean and needn't be a level. Weight in a distant band can pull a mark far out, and the centre too.", "Densities of states are of both spins, and are converged to about 5%, except beside narrow peaks and in dips. Those at the Fermi level are averaged over about 0.1 eV, so beside a steep edge they take in its tail.", "The rest of the states lies in shells that aren't named, such as most elements' outer s, or in no orbital, as between the atoms. Most metals' empty p shells aren't projected on, so their neighbours' counts and shares take in part of that weight.", "The d shell of Sc is wide enough to take in part of the neighbours' states, so its weight in the filled states and at the Fermi level can be too high.", "The remaining notes are on the crystal's structure and ground state.", "r²SCAN puts the magnetic metals Cr, Fe and Co too low in energy beside many of their compounds, so one that has been made can seem unstable, most of all where that element is among its competing phases.", "r²SCAN can give a metal moments that are too large, or that the real one lacks, and can choose the wrong order."], "caution": "The crystal's structure or ground state is in some doubt; see the notes after the results.", "structure": {"cell": {"a": 10.109, "b": 4.048, "c": 9.659, "beta": 117.89}, "sites": [["Sc", "4i", 0.0045, 0, 0.3296], ["Sc", "4i", 0.1838, 0, 0.1058], ["Fe", "4i", 0.2784, 0, 0.6371], ["Ge", "4i", 0.3538, 0, 0.4291], ["Ge", "4i", 0.4802, 0, 0.1217]], "relaxed_in": "r²SCAN", "starting_structure": "a calculated one, made by putting other elements into a structure from the Materials Project or the Crystallography Open Database and relaxing it with the learned potential PET-OMat"}, "values": {"filled_shells": {"Sc 3d": {"electrons_per_atom": 1.9, "centre_eV": -1.91, "lower_mark_eV": -6.1, "upper_mark_eV": -0.3}, "Fe 3d": {"electrons_per_atom": 6.8, "centre_eV": -2.39, "lower_mark_eV": -4.0, "upper_mark_eV": -0.6}, "Ge 4s": {"electrons_per_atom": 1.4, "centre_eV": -9.17, "lower_mark_eV": -10.8, "upper_mark_eV": -5.5}, "Ge 4p": {"electrons_per_atom": 3.3, "centre_eV": -3.16, "lower_mark_eV": -5.9, "upper_mark_eV": -1.3}}, "states_at_the_fermi_level_per_eV_per_atom": 0.39, "mean_states_per_eV_per_atom_in_ranges_from_the_fermi_level": {"−1.5 to 0 eV": 0.66, "−0.3 to 0 eV": 0.54, "0 to 0.3 eV": 0.61, "0 to 1.5 eV": 0.67}, "shares_at_the_fermi_level_percent": {"Sc 3d": 52, "Fe 3d": 29, "Ge 4p": 11, "Ge 4s": 1, "the rest": 7}, "states_at_the_fermi_level_per_eV_per_atom_of_its_element": {"Sc 3d": 0.51, "Fe 3d": 0.58, "Ge 4s": 0.008, "Ge 4p": 0.11}}, "ground_state": {"method": "r²SCAN", "program": "our DFT code", "energy_above_hull_meV_per_atom": 38, "magnetic_order": "antiferromagnetic"}, "notes_on_the_results": {"notes": ["Within 1.5 eV of the Fermi level the density of states, per eV and atom and averaged over about 0.1 eV, is highest (0.87) at −1.45 eV. Within 1.5 eV of the Fermi level it is lowest (0.39) at the Fermi level.", "The remaining notes are on the crystal's structure and ground state.", "In its magnetic order, a distortion strains the crystal by up to 0.2% and shifts atoms by up to 0.04 Å, which is averaged out in the structure that is given."]}, "run_times": {"this_property": ["Our DFT code, r²SCAN single point with density of states (20 atoms, 140 k-points, 936-point k-mesh for the density of states, spin-polarised): 3.3 min on 16 vCPUs (AMD EPYC)."]}}